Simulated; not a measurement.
{"material": "amorphous SiO₂/largely crystalline HfO₂ with an oxide layer of Mo, at 10.9×10¹⁴ cations/cm²", "family": "thinner and thicker dipole layers between amorphous silica and largely crystalline hafnia", "design": {"dopant": "Mo", "codopant": null, "share": 50, "cations": 12}, "added_cations_1e14_per_cm2": {"Mo": 10.88}, "method": "Learned potentials made this structure. NEP89 quenched the two films, and PET-MAD relaxed them, and then, with every mass set to 25 u, melted the middle of the stack at 5000 K, held it at 3200 K for 4.5 ps, cooled it to 1400 K in 9 ps and then to 100 K, and relaxed it. r²SCAN at 500 eV (PAW, Γ point, dipole correction) then relaxed it for up to 12 steps, towards 0.12 eV/Å. Atoms tagged 0 stayed where the potentials put them, and those tagged 2 moved as one body. The undoped stacks' and crystalline oxides' values were calculated beforehand in the DFT code, with the same PAW files. A threshold shift is the vacuum step of a blank, which is the same stack with a layer of HfO₂, less this stack's. The blank's layer has as many cations as this one. What HSE06 adds to the blank is taken from a blank with eight. No cell was tested for whether bonds still join the silica to the hafnia.", "check_against_measurements": "At this dose the method failed its check. With La, Al and Y, mean shifts from the blank were 0.37 V off, where predicting no shift gives 0.29, though the three came out in the measured order. From the stack with no layer, which wasn't the check's zero, they were 0.20 V off. The measured values were interpolated or scaled from other doses, and the other elements and quantities are unchecked at this one. No measured shift was compared for Mo.", "limits": "There is no silicon channel, gate metal or fixed charge, and the layer was put at the interface by hand. The potentials have no explicit long-range electrostatics. PET-MAD's energies favour large dipoles more than r²SCAN's do, so it probably exaggerates differences between layers. The slab's free faces can set its gap. The melt's height is fixed by an assumed volume for each oxide, which the added thickness mostly repeats.", "note": "This is one small glass. Its step scatters from glass to glass by 0.6 to 1.2 V, depending on the layer, so only the mean of many is a prediction. A state's shares are as the DFT code divides it among the atoms, and another division would give other shares.", "zero_of_the_shifts": "The blank only adds HfO₂ to HfO₂, which should shift nothing, yet its vacuum step lies 0.41 ± 0.05 V from that of the stack with no layer, for an unknown cause. So the zero of these shifts is unsure by about that much, and those from the blank were mostly more negative than the measured ones.", "threshold_shift_of_all_cells_V": {"mean": -0.455, "standard_error": 0.092, "cells": 126, "mean_from_the_stack_with_no_layer": -0.041}, "r2SCAN": {"vacuum_step_hafnia_less_silica_eV": -2.166, "slab_gap_eV": 1.665, "highest_filled_state_shares": {"O": 0.96, "Si": 0.02, "Hf": 0.0, "Mo": 0.02}, "lowest_empty_state_shares": {"O": 0.36, "Si": 0.0, "Hf": 0.02, "Mo": 0.62}, "threshold_shift_V": 0.183, "largest_force_left_eV_per_angstrom": 0.102, "dopants": {"Mo": {"effective_coordination_number": 4.1, "oxygen_bond_angstrom": 1.799, "share_of_its_oxygens_on_Si": 0.09, "share_of_its_oxygens_on_Hf": 0.37}}, "Si_O_Si_bridges": 46, "oxygens_on_one_Si": 4, "O_O_bonds": 0}, "structure_from_the_learned_potentials": {"cell_angstrom": [10.5, 10.5, 33.0], "elements": "O Si O O O O O O O O O O O Si Si Si O O Si Si O O O O Si Si O Si Si O Si O Si O O O O Si O Si Si O O O Si O O O O O Si O O O O O O O Si O Si O Si O O Si Si Si Si O O O Hf O O Hf Hf O O O O O O O O O O O O Hf O O O Hf O Hf O O O O O O Hf O Hf O O Hf Hf Hf O O Hf O O O Hf Hf O O O O Hf O Hf Hf O Hf O Hf O Hf O O Hf Hf O O O Hf O O O Hf O O Mo O O O Mo O O O O Mo O Mo Mo O O Mo O Mo O O O O O O O O O O Mo O Mo Mo O Mo O Mo O O O O O O O O O O", "tags": "011001110001000011001101111100011001001110000010100101100001111000110011111211222221112122211112112122211122112122221122112121221122211222111212111111111111111111111111111111111111111111111111", "positions_angstrom": [[9.02, 7.674, 6.144], [7.552, 8.124, 12.276], [3.252, 6.969, 10.75], [6.569, 7.898, 8.753], [5.704, 0.952, 7.795], [3.452, 8.797, 12.513], [7.117, 6.591, 12.529], [2.816, 1.713, 9.656], [7.184, 9.766, 6.206], [5.627, 4.313, 5.577], [6.888, 3.154, 7.462], [1.117, 2.661, 11.19], [9.786, 10.264, 6.103], [10.114, 6.482, 6.482], [3.222, 9.884, 6.424], [6.782, 3.162, 5.834], [9.846, 6.672, 13.098], [2.462, 6.616, 16.159], [4.653, 4.762, 6.843], [9.652, 3.538, 6.118], [5.672, 6.037, 10.438], [0.684, 7.237, 10.789], [3.261, 10.345, 7.976], [5.798, 2.784, 9.829], [5.872, 5.71, 12.009], [1.924, 6.574, 9.94], [2.026, 9.782, 10.233], [0.593, 7.428, 12.42], [9.175, 4.836, 8.74], [6.327, 1.685, 5.343], [5.993, 0.391, 6.271], [7.051, 10.309, 9.968], [3.141, 9.944, 11.437], [0.166, 2.249, 5.976], [3.303, 5.57, 6.419], [0.586, 4.671, 12.46], [5.41, 5.811, 7.809], [2.508, 6.942, 6.836], [4.526, 10.235, 10.643], [5.477, 2.83, 11.42], [7.691, 8.91, 9.436], [2.224, 7.022, 8.428], [3.272, 8.268, 6.343], [9.987, 6.098, 8.074], [8.67, 9.215, 6.634], [1.891, 0.118, 5.802], [8.299, 8.219, 10.81], [4.352, 3.371, 7.68], [6.061, 1.402, 11.951], [10.084, 5.055, 5.671], [0.534, 0.724, 6.506], [9.71, 4.313, 10.173], [1.067, 7.062, 6.124], [2.692, 0.805, 12.202], [6.141, 4.116, 12.14], [8.748, 9.251, 8.256], [8.274, 3.358, 5.262], [9.363, 3.619, 7.701], [5.638, 2.512, 8.268], [3.87, 3.044, 11.635], [6.015, 10.446, 11.215], [4.585, 6.261, 12.84], [0.623, 4.168, 10.937], [4.597, 10.316, 5.703], [0.81, 0.624, 8.135], [6.348, 6.304, 9.009], [2.621, 2.104, 11.225], [3.365, 7.181, 12.354], [2.168, 0.381, 9.025], [7.698, 5.417, 9.004], [6.321, 9.188, 12.189], [1.709, 4.961, 10.02], [0.131, 7.665, 22.501], [7.218, 1.0, 23.735], [7.299, 8.853, 24.121], [1.978, 0.793, 27.305], [2.119, 10.476, 23.553], [3.791, 9.04, 23.927], [3.727, 7.192, 27.737], [3.727, 9.999, 27.678], [7.226, 10.001, 27.685], [7.229, 1.942, 27.736], [3.728, 4.749, 27.683], [5.508, 1.365, 21.607], [7.815, 3.521, 24.042], [5.7, 3.495, 22.829], [8.968, 4.796, 25.729], [0.039, 6.068, 23.967], [8.976, 7.517, 25.922], [8.977, 0.795, 27.308], [5.476, 10.044, 25.724], [6.523, 10.056, 15.086], [1.576, 2.337, 17.755], [3.509, 7.735, 22.357], [0.091, 8.826, 24.116], [1.978, 6.044, 27.31], [9.074, 3.964, 22.077], [5.38, 7.004, 22.504], [8.966, 10.045, 25.723], [7.217, 7.58, 16.166], [7.225, 4.752, 27.691], [5.476, 4.796, 25.728], [5.479, 0.794, 27.309], [1.255, 8.189, 18.577], [5.162, 5.276, 23.601], [6.206, 9.437, 21.981], [3.727, 1.94, 27.735], [0.228, 3.38, 26.21], [7.325, 2.471, 22.172], [1.918, 5.042, 23.694], [1.975, 4.791, 25.727], [10.392, 6.294, 17.152], [3.729, 8.63, 26.207], [1.978, 2.265, 25.918], [5.478, 7.517, 25.924], [1.975, 10.04, 25.722], [2.302, 5.236, 20.505], [0.242, 2.399, 22.37], [0.225, 9.999, 27.675], [0.228, 7.192, 27.735], [3.909, 1.072, 23.651], [0.296, 0.871, 23.808], [0.228, 8.629, 26.205], [1.87, 6.532, 22.28], [7.228, 3.385, 26.212], [9.002, 10.332, 23.578], [7.229, 7.193, 27.738], [3.728, 3.381, 26.209], [0.17, 3.606, 24.091], [5.563, 10.414, 23.624], [0.229, 1.94, 27.734], [8.976, 6.046, 27.313], [5.48, 2.267, 25.924], [6.973, 6.531, 20.584], [7.294, 7.692, 22.421], [5.479, 6.045, 27.313], [8.978, 2.269, 25.921], [0.226, 4.75, 27.681], [3.059, 3.027, 20.096], [3.869, 2.689, 22.18], [3.483, 3.676, 24.029], [1.978, 7.514, 25.92], [1.426, 4.068, 21.939], [7.227, 8.634, 26.209], [2.212, 0.076, 19.383], [0.689, 4.475, 15.27], [5.662, 10.346, 20.194], [4.834, 0.747, 19.016], [1.784, 9.043, 22.147], [0.456, 6.463, 20.395], [7.813, 9.035, 15.403], [8.967, 6.467, 22.25], [3.325, 4.121, 16.396], [7.814, 3.714, 16.696], [1.972, 6.821, 13.08], [7.252, 5.226, 16.174], [7.491, 0.746, 19.982], [0.509, 10.03, 14.429], [1.97, 5.081, 16.637], [6.575, 9.054, 19.374], [8.974, 3.627, 13.611], [7.342, 5.201, 19.528], [7.009, 3.649, 20.342], [9.976, 4.914, 13.971], [7.901, 10.22, 17.254], [0.33, 2.367, 20.198], [0.203, 1.143, 14.04], [9.702, 9.432, 15.626], [1.803, 5.169, 18.544], [6.459, 5.591, 18.003], [0.51, 9.009, 12.82], [3.159, 7.158, 20.212], [2.076, 1.483, 22.084], [5.97, 4.919, 15.137], [10.365, 6.966, 18.734], [7.251, 5.938, 23.776], [1.8, 1.879, 19.356], [8.938, 4.995, 23.583], [3.514, 6.342, 24.053], [2.897, 8.803, 19.254], [3.895, 4.849, 21.761], [8.407, 10.048, 18.895], [9.04, 1.341, 22.103], [3.893, 8.715, 17.936], [9.039, 5.334, 19.134], [9.019, 8.146, 18.941], [9.992, 0.144, 18.971], [4.066, 9.343, 20.763], [8.275, 8.613, 13.645], [9.03, 8.971, 22.025], [8.706, 5.739, 15.12], [1.982, 9.94, 15.244]]}, "structure_after_r2SCAN": {"cell_angstrom": [10.5, 10.5, 33.0], "elements": "O Si O O O O O O O O O O O Si Si Si O O Si Si O O O O Si Si O Si Si O Si O Si O O O O Si O Si Si O O O Si O O O O O Si O O O O O O O Si O Si O Si O O Si Si Si Si O O O Hf O O Hf Hf O O O O O O O O O O O O Hf O O O Hf O Hf O O O O O O Hf O Hf O O Hf Hf Hf O O Hf O O O Hf Hf O O O O Hf O Hf Hf O Hf O Hf O Hf O O Hf Hf O O O Hf O O O Hf O O Mo O O O Mo O O O O Mo O Mo Mo O O Mo O Mo O O O O O O O O O O Mo O Mo Mo O Mo O Mo O O O O O O O O O O", "tags": "011001110001000011001101111100011001001110000010100101100001111000110011111211222221112122211112112122211122112122221122112121221122211222111212111111111111111111111111111111111111111111111111", "positions_angstrom": [[9.02, 7.674, 6.144], [7.533, 8.182, 12.273], [3.233, 7.144, 10.739], [6.569, 7.898, 8.753], [5.704, 0.952, 7.795], [3.461, 8.892, 12.562], [7.05, 6.672, 12.569], [2.737, 1.747, 9.668], [7.184, 9.766, 6.206], [5.627, 4.313, 5.577], [6.888, 3.154, 7.462], [1.153, 2.814, 11.308], [9.786, 10.264, 6.103], [10.114, 6.482, 6.482], [3.222, 9.884, 6.424], [6.782, 3.162, 5.834], [9.735, 6.939, 12.944], [2.324, 7.366, 16.005], [4.653, 4.762, 6.843], [9.652, 3.538, 6.118], [5.653, 6.077, 10.44], [0.645, 7.433, 10.708], [3.261, 10.345, 7.976], [5.813, 2.815, 9.825], [5.822, 5.771, 12.016], [1.902, 6.696, 9.954], [2.052, 9.802, 10.247], [0.532, 7.66, 12.323], [9.175, 4.836, 8.74], [6.327, 1.685, 5.343], [5.993, 0.391, 6.271], [7.043, 10.336, 9.943], [3.153, 10.013, 11.451], [0.166, 2.249, 5.976], [3.303, 5.57, 6.419], [0.348, 4.766, 12.567], [5.41, 5.811, 7.809], [2.508, 6.942, 6.836], [4.524, 10.346, 10.662], [5.5, 2.877, 11.415], [7.676, 8.927, 9.425], [2.224, 7.022, 8.428], [3.272, 8.268, 6.343], [9.987, 6.098, 8.074], [8.67, 9.215, 6.634], [1.891, 0.118, 5.802], [8.283, 8.258, 10.815], [4.352, 3.371, 7.68], [6.118, 1.46, 11.945], [10.084, 5.055, 5.671], [0.534, 0.724, 6.506], [9.714, 4.341, 10.182], [1.067, 7.062, 6.124], [2.641, 0.86, 12.204], [6.122, 4.182, 12.152], [8.748, 9.251, 8.256], [8.274, 3.358, 5.262], [9.363, 3.619, 7.701], [5.638, 2.512, 8.268], [3.896, 3.058, 11.621], [6.03, 10.509, 11.199], [4.5, 6.301, 12.815], [0.572, 4.28, 11.046], [4.597, 10.316, 5.703], [0.81, 0.624, 8.135], [6.348, 6.304, 9.009], [2.608, 2.172, 11.232], [3.322, 7.286, 12.347], [2.168, 0.381, 9.025], [7.698, 5.417, 9.004], [6.29, 9.23, 12.157], [1.685, 5.107, 10.204], [-0.039, 8.694, 22.497], [7.021, 2.016, 23.744], [7.104, 9.872, 24.081], [1.795, 1.824, 27.281], [1.945, 11.481, 23.523], [3.611, 10.055, 23.893], [3.544, 8.222, 27.713], [3.544, 11.029, 27.654], [7.042, 11.031, 27.661], [7.045, 2.973, 27.712], [3.544, 5.78, 27.659], [5.358, 2.38, 21.569], [7.629, 4.558, 24.036], [5.488, 4.478, 22.876], [8.784, 5.826, 25.705], [-0.14, 7.11, 23.973], [8.793, 8.548, 25.898], [8.793, 1.826, 27.284], [5.292, 11.074, 25.7], [6.641, 10.642, 14.835], [1.465, 3.289, 17.771], [3.33, 8.73, 22.32], [-0.077, 9.858, 24.092], [1.794, 7.074, 27.286], [8.936, 4.989, 22.079], [5.206, 8.041, 22.497], [8.783, 11.075, 25.699], [7.192, 8.255, 16.249], [7.042, 5.782, 27.667], [5.293, 5.826, 25.704], [5.295, 1.825, 27.285], [1.092, 9.125, 18.633], [4.985, 6.298, 23.577], [6.068, 10.472, 21.917], [3.544, 2.97, 27.711], [0.045, 4.411, 26.186], [7.144, 3.535, 22.224], [1.72, 6.061, 23.678], [1.792, 5.822, 25.703], [10.297, 7.229, 17.122], [3.546, 9.66, 26.182], [1.795, 3.296, 25.894], [5.294, 8.547, 25.9], [1.791, 11.071, 25.698], [2.174, 6.197, 20.463], [0.059, 3.4, 22.334], [0.042, 11.03, 27.651], [0.045, 8.222, 27.711], [3.744, 2.083, 23.624], [0.112, 1.888, 23.765], [0.045, 9.659, 26.181], [1.672, 7.53, 22.247], [7.044, 4.416, 26.188], [8.802, 11.357, 23.55], [7.046, 8.224, 27.714], [3.545, 4.411, 26.185], [-0.018, 4.641, 24.062], [5.384, 11.41, 23.588], [0.046, 2.971, 27.71], [8.793, 7.076, 27.289], [5.296, 3.298, 25.899], [6.796, 7.522, 20.565], [7.122, 8.694, 22.366], [5.295, 7.075, 27.289], [8.794, 3.299, 25.897], [0.043, 5.78, 27.656], [2.932, 3.989, 20.097], [3.682, 3.705, 22.178], [3.287, 4.701, 24.016], [1.794, 8.545, 25.896], [1.336, 5.018, 21.941], [7.044, 9.665, 26.185], [1.998, 1.017, 19.369], [0.566, 5.091, 15.402], [5.566, 11.402, 20.157], [4.552, 1.683, 19.044], [1.61, 10.046, 22.12], [0.306, 7.289, 20.327], [7.852, 9.574, 15.269], [8.81, 7.477, 22.225], [3.269, 4.926, 16.381], [7.672, 4.605, 16.971], [1.869, 6.963, 12.994], [7.168, 6.045, 16.223], [7.275, 1.762, 19.739], [0.53, 10.493, 14.186], [1.892, 5.855, 16.611], [6.406, 10.03, 19.328], [8.757, 4.046, 13.994], [7.129, 6.165, 19.515], [6.815, 4.638, 20.395], [9.835, 5.314, 14.051], [7.918, 10.993, 17.081], [0.187, 3.338, 20.17], [0.149, 1.548, 13.664], [9.695, 10.025, 15.432], [1.76, 6.062, 18.498], [6.185, 6.467, 18.038], [0.497, 9.235, 12.75], [2.99, 8.113, 20.196], [1.902, 2.458, 22.052], [5.935, 5.611, 15.174], [10.203, 7.871, 18.704], [7.086, 6.967, 23.76], [1.677, 2.837, 19.373], [8.773, 6.036, 23.569], [3.329, 7.354, 24.02], [2.742, 9.778, 19.273], [3.77, 5.868, 21.734], [8.206, 10.927, 18.772], [8.827, 2.359, 22.076], [3.718, 9.677, 17.938], [8.819, 6.31, 19.067], [8.85, 9.036, 18.912], [9.777, 0.986, 19.048], [3.911, 10.309, 20.743], [8.208, 8.79, 13.643], [8.859, 9.989, 22.014], [8.644, 6.372, 15.136], [1.972, 10.564, 15.046]]}, "run_times": ["melt and quench of 2 cells with the learned potential PET-MAD, 64 runs (192 atoms): 2,609 to 7,186 s each on 4 vCPUs (AMD EPYC, Intel Xeon).", "r²SCAN relaxation, 127 runs (192 atoms): 134 to 1,825 s each on 16 vCPUs (AMD EPYC, Intel Xeon).", "HSE06 single point, 4 runs (192 atoms): 673 to 874 s each on 16 vCPUs (AMD EPYC)."]}